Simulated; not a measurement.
{"formula": "Rb2Bi2O5", "space_group": "P1", "property": "spin–orbit splittings at the band edges", "method": {"name": "r²SCAN with spin–orbit coupling", "program": "dft", "known_error": "In our tests on 11 semiconductors with no atom heavier than tellurium, r²SCAN's split-off energies were typically 5% under the measured ones (in Carrier and Wei, arXiv:cond-mat/0403409), while its gaps are usually too narrow, and its spin splittings have had only one test against measurement (Sakano et al., arXiv:1205.3005)."}, "notes": ["The bands, and so the gap, were made self-consistent with spin–orbit coupling, with no atom moved.", "Coordinates of k are in the reciprocal axes of the conventional cell.", "The remaining notes are on the crystal's structure and ground state.", "The gap in r²SCAN is typically 20 to 30% too narrow, by our tests."], "caution": "The crystal's structure or ground state is in some doubt; see the notes after the results.", "structure": {"cell": {"a": 5.882, "b": 6.257, "c": 6.439, "alpha": 67.3, "beta": 67.89, "gamma": 61.91}, "sites": [["Rb", "1a", 0, 0, 0], ["Rb", "1a", 0.2567, 0.2598, 0.2451], ["Bi", "1a", 0.421, 0.5262, 0.5961], ["Bi", "1a", 0.7583, 0.7713, 0.6997], ["O", "1a", 0.0479, 0.4684, 0.8471], ["O", "1a", 0.0899, 0.8749, 0.503], ["O", "1a", 0.4812, 0.5841, 0.8688], ["O", "1a", 0.5455, 0.0631, 0.8396], ["O", "1a", 0.6927, 0.7653, 0.413]], "relaxed_in": "r²SCAN", "starting_structure": "a calculated one from the Open Quantum Materials Database"}, "values": {"r²SCAN_gap_without_the_coupling_eV": 2.34, "r²SCAN_gap_with_the_coupling_eV": 2.33, "valence_top_at": "near k = (0.33, 0.62, 0.04)", "conduction_bottom_at": "near k = (0.02, 0.06, −0.02)", "valence_spin_splitting_meV": 9, "conduction_spin_splitting_meV": 35, "conduction_spin_splitting_coefficient_α_eV_Å": 0.25}, "ground_state": {"method": "r²SCAN", "program": "dft", "energy_above_hull_meV_per_atom": 29, "magnetic_order": "none"}, "notes_on_the_results": {"notes": ["Without the coupling, neither edge is a threefold level that lies clear of the other bands, so no split-off energy is given.", "Spins at the valence edge: the band's two branches lie 9.1 meV apart. The edge is a valley away from the k-points at which time reversal makes them meet, so it has no linear coefficient. Of such points the band comes nearest to the edge at the zone-boundary point k = (0, 0.5, 0.5), 25 meV lower, near which its branches part by 2αk, with α of 0.09 eV Å roughly along [2 −3 −1] and next to nothing across it.", "Spins at the conduction edge: the band's two branches lie 35 meV apart. The edge lies 0.079 Å⁻¹ from Γ, where time reversal makes them meet, and 7.6 meV lower than the band there. Near Γ they part by 2αk, with a linear coefficient α of 0.25 eV Å roughly along [1 −3 1], 0.15 roughly along [1 0 0], and next to nothing at right angles to both. The spins circle round the point at right angles to k, in Rashba's pattern. Their component along any one axis makes up at most 75% of their squared length, with each direction of k weighted by its splitting squared. Rashba's pattern makes up 93% of the spins' squared length, with the same weights.", "The remaining notes are on the crystal's structure and ground state.", "Learned potentials relaxed some other structures of this formula and put them higher, and DFT didn't calculate them, so one may still be lower."]}, "run_times": {"this_property": ["r²SCAN+SOC single point with band energies (9 atoms, 48 k-points, with a search for the band edges over many further k-points): 41 s on 16 vCPUs (Intel Xeon)."]}}